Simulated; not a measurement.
{"formula": "LaY3Cu4", "space_group": "P4/mmm", "property": "optical response and colour of a metal", "method": {"name": "r²SCAN", "program": "dft", "known_error": "In our tests on 21 metals, its reflectance near 633 nm missed the measured one by 4 percentage points in the median, but by 19 to 28 in copper, TiN and AuAl₂, and in an earlier test by 38 in VN."}, "notes": ["The spectrum is that of independent particles, without local fields or spin–orbit coupling. The free electrons' damping isn't calculated, but taken as 0.1 eV. The transitions between bands are smeared by 0.1 eV, and their lifetimes, which would smooth peaks and dips, are left out.", "A reflectance is a flat surface's at normal incidence, and the colour is that of its mirror reflection in daylight. They and ε are means over polarisations. The film is free-standing and has that mean ε, and the sunlight is AM1.5G. The sphere is far smaller than the wavelength, and a value for a range is a mean over photon energy. The dip is the lowest clear local minimum from 390 to 750 nm, and its place is only rough.", "r²SCAN puts the filled d bands of Cu too high, so any transitions from them begin too low, in a true metal by some tenths of an eV. r²SCAN misplaces the f levels of La, so the transitions from or to them are unreliable.", "The lowest plasmon is taken as the first energy at which ε₁ rises through zero with an ε₂ under 2, or under 5 if that zero is sharp. The strongest peak of energy loss can lie far higher. Over 8 eV ε₁ often grazes zero, so the plasmon can be many eV wide, and another zero could have counted. Its energy hasn't been tested against measurement."], "values": {"unscreened_plasma_energy_of_free_electrons_eV": 4.75, "polarisation_of_plasmon_and_onset": "none, as they are those of the mean ε", "lowest_plasmon_eV": 11.95, "interband_onset_eV": null, "reflectance_percent": {"450 nm": 34, "550 nm": 42, "633 nm": 47, "650 nm": 50}, "permittivity_at_633_nm": {"ε1": -2.7, "ε2": 8.3}, "dip_in_reflectance": {"wavelength_nm": 450, "reflectance_percent": 34}, "interband_ε2": {"0.5 eV": 50, "0.75 eV": 39, "1 eV": 32, "1.25 eV": 20, "1.5 eV": 11, "2 eV": 8.1, "3 eV": 11, "5 eV": 8.9}, "plasmonic_quality_−ε1/ε2_at_633_nm": 0.33, "colour_CIELAB": {"L*": 71, "a*": 1, "b*": 7, "C*": 7}, "sunlight_absorbed_by_an_opaque_piece_percent": 40, "daylight_through_a_10_nm_film_percent": 44, "width_of_hyperbolic_range_eV": 0.0, "absorption_of_a_small_sphere_in_water_um2_per_um3": {"400 to 700 nm": 24, "700 to 1350 nm": 7.0}, "mean_interband_ε2_from_800_to_2500_nm": 29}, "structure": {"cell": {"a": 4.965, "c": 7.016}, "sites": [["La", "1a", 0, 0, 0], ["Y", "1b", 0, 0, 0.5], ["Y", "1c", 0.5, 0.5, 0], ["Y", "1d", 0.5, 0.5, 0.5], ["Cu", "4i", 0, 0.5, 0.2644]], "relaxed_in": "r²SCAN", "starting_structure": "a calculated one from the Alexandria database"}, "ground_state": {"method": "r²SCAN", "program": "dft", "energy_above_hull_meV_per_atom": 41, "magnetic_order": "none"}, "notes_on_the_results": {"notes": ["The free electrons' plasma energy is 4.75 eV (4.8 across c and 4.7 along c). The mean ε₁ first rises through zero at 2.55 eV, but with an ε₂ of 8.4 that is too damped to count as a plasmon. The lowest zero that is sharp, or has little loss, is the plasmon at 11.95 eV.", "Up to 8 eV, the mean ε₂ of the transitions between bands has local peaks of 13 at 3.1 eV and 10 at 5.1 eV. It is already over 1 at 0.3 eV, the lowest energy that is looked at, so no onset is given. A clear window, in which it stays under 1 just above the plasmon, is looked for only where the plasmon lies under 5 eV.", "Between 0.5 and 5 eV, a small sphere of it in water absorbs with its most prominent peak at 4.84 eV, where its cross-section for each volume is 56 μm² per μm³ and ε is −0.41 + 7.5i for the polarisation that absorbs most. The sphere's plasmon needs ε₁ near −3.5 and a small ε₂.", "From 4.02 eV to 4.18 eV, ε₁ is negative for one polarisation and positive for another, and that is the widest of several such stretches. But to count as hyperbolic it has to be larger in size than ε₂ in both, and no such range is 0.05 eV wide. Within that stretch it comes nearest at 4.14 eV, where ε is −0.26 + 8.0i across c and 0.31 + 9.0i along c."]}, "run_times": {"this_property": ["r²SCAN single point with independent-particle optics (8 atoms, 360 k-points, 180-point k-mesh for the optics, 138 bands, k·p interpolation between the k-points): 65 s on 4 vCPUs (AMD EPYC)."]}}